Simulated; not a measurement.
{"formula": "SrBiIn2O6", "space_group": "R3", "property": "band gap", "method": {"name": "HSE06, without phonons or spin–orbit coupling, but for the values that name the coupling", "program": "dft", "known_error": "We have no test on such magnets, and in our tests on 44 magnetic insulators of 3d metals HSE06 missed the measured gap by 0.7 eV on average."}, "notes": ["Whether the gap is direct is judged in the zone of the magnetic cell, which is twice as large as the crystal's primitive cell and folds its bands.", "That is with the moments along c, and is only an estimate, since a magnet's band edges may be other states in the two methods.", "The remaining notes are on the crystal's structure and ground state.", "r²SCAN can choose the wrong magnetic order, or give one to a crystal that really has none."], "caution": "The crystal's structure or ground state is in some doubt; see the notes after the results.", "structure": {"cell": {"a": 5.788, "c": 14.761}, "sites": [["Sr", "3a", 0, 0, 0], ["Bi", "3a", 0, 0, 0.4784], ["In", "3a", 0, 0, 0.2648], ["In", "3a", 0, 0, 0.7698], ["O", "9b", 0.014, 0.382, 0.5294], ["O", "9b", 0.0331, 0.605, 0.0382]], "relaxed_in": "r²SCAN", "starting_structure": "a calculated one from the Alexandria database"}, "values": {"band_gap_eV": 0.95, "gap_type": "indirect", "least_direct_gap_eV": 1.31, "band_gap_with_spin_orbit_eV": 0.95, "sizes_of_the_largest_moments_within_atomic_spheres_μB": {"O": 0.19, "Bi": 0.11}}, "ground_state": {"method": "r²SCAN", "program": "dft", "energy_above_hull_meV_per_atom": 75, "band_gap_eV": 0.38, "band_gap_with_spin_orbit_eV": 0.38, "magnetic_order": "antiferromagnetic"}, "notes_on_the_results": {"notes": ["Spin–orbit coupling doesn't change the gap in r²SCAN on this structure, and so is taken not to change HSE06's.", "The coupling changes the ground state's gap by at most a third, and on average narrows its direct gaps by under a third of the least one, so the bands are taken not to be inverted by it.", "The remaining notes are on the crystal's structure and ground state.", "By the formula's charges, its Bi has a partly filled s shell, so in the real crystal those ions may split into two valences, and have no moments. In our tests the lowest forms of BaBiO₃, SrBiO₃ and BiO₂ had two Bi sites and no moments."]}, "run_times": {"this_property": ["HSE06 single point with band energies (20 atoms, 24 k-points, bands at 7 k-points, spin-polarised): 88 s on 16 vCPUs (AMD EPYC)."]}}